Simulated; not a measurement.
{"series": "The Σ89 (994)[1-10] symmetric tilt boundary in bcc crystals", "what_changes": "the crystal", "about": "These values are gathered from the members' own records, and the series may have further members that aren't given here. A pair of members is compared in the methods that have both. The methods disagree on it if two put it in opposite orders, each by more than any stated margin, and it's otherwise too close to tell if one is within that margin. Signs are counted likewise. A percentage is null where the mean size is within the margin. Agreement between methods doesn't show that they're right.", "quantities": [{"quantity": "the boundary's energy, in J/m²", "methods_and_checks": ["DFT at 0 K in the DFT code, on the lowest form that a search with potentials found, but for any that was set aside. r²SCAN relaxed it, and PBEsol and RPBE are single points, scaled to their own bulk volumes. The parted faces keep the boundary's repeat, with no larger reconstruction, and may keep part of the boundary. This sort missed its lab check, of clean boundaries in metals. The median of three of our higher-energy boundaries stood for a polycrystal. The energies were measured hot, and ours are at 0 K. Works of separation are unchecked."], "members": [{"member": "Mo", "r²SCAN": 2.277, "PBEsol": 2.222, "RPBE": 2.038}, {"member": "Ta", "note": "The grains are distorted even in their middles (an atom's neighbours lie up to 0.20 Å from their places), so the two boundaries interact. ", "r²SCAN": 1.37, "PBEsol": 1.425, "RPBE": 1.269}, {"member": "W", "r²SCAN": 2.999, "PBEsol": 2.87, "RPBE": 2.674}], "agreement": {"margin": 0.02, "all methods": {"on_each_member's_sign": {"agree": 3, "disagree": 0}, "on_each_pair's_order": {"agree": 3, "disagree": 0}}, "PBEsol against r²SCAN": {"on_each_member's_sign": {"agree": 3, "disagree": 0}, "on_each_pair's_order": {"agree": 3, "disagree": 0}, "mean_difference": -0.043, "mean_absolute_difference_as_percent_of_the_mean_size": 3.6, "mean_absolute_difference_in_changes_between_members_as_percent_of_their_mean_size": 11.3}, "RPBE against r²SCAN": {"on_each_member's_sign": {"agree": 3, "disagree": 0}, "on_each_pair's_order": {"agree": 3, "disagree": 0}, "mean_difference": -0.222, "mean_absolute_difference_as_percent_of_the_mean_size": 10.0, "mean_absolute_difference_in_changes_between_members_as_percent_of_their_mean_size": 13.8}}}, {"quantity": "the work of separation, in J/m²", "methods_and_checks": ["DFT at 0 K in the DFT code, on the lowest form that a search with potentials found, but for any that was set aside. r²SCAN relaxed it, and PBEsol and RPBE are single points, scaled to their own bulk volumes. The parted faces keep the boundary's repeat, with no larger reconstruction, and may keep part of the boundary. This sort missed its lab check, of clean boundaries in metals. The median of three of our higher-energy boundaries stood for a polycrystal. The energies were measured hot, and ours are at 0 K. Works of separation are unchecked."], "members": [{"member": "Mo", "r²SCAN": 4.24, "PBEsol": 4.55, "RPBE": 3.65}, {"member": "Ta", "note": "The grains are distorted even in their middles (an atom's neighbours lie up to 0.20 Å from their places), so the two boundaries interact. ", "r²SCAN": 4.34, "PBEsol": 4.38, "RPBE": 3.71}, {"member": "W", "r²SCAN": 4.75, "PBEsol": 4.96, "RPBE": 4.1}], "agreement": {"margin": 0.04, "all methods": {"on_each_member's_sign": {"agree": 3, "disagree": 0}, "on_each_pair's_order": {"agree": 2, "disagree": 1}}, "PBEsol against r²SCAN": {"on_each_member's_sign": {"agree": 3, "disagree": 0}, "on_each_pair's_order": {"agree": 2, "disagree": 1}, "mean_difference": 0.187, "mean_absolute_difference_as_percent_of_the_mean_size": 4.2, "mean_absolute_difference_in_changes_between_members_as_percent_of_their_mean_size": 52.9}, "RPBE against r²SCAN": {"on_each_member's_sign": {"agree": 3, "disagree": 0}, "on_each_pair's_order": {"agree": 3, "disagree": 0}, "mean_difference": -0.623, "mean_absolute_difference_as_percent_of_the_mean_size": 14.0, "mean_absolute_difference_in_changes_between_members_as_percent_of_their_mean_size": 11.8}}}, {"quantity": "the excess volume, in Å³/Å²", "methods_and_checks": ["DFT at 0 K in the DFT code, on the lowest form that a search with potentials found, but for any that was set aside. r²SCAN relaxed it, and PBEsol and RPBE are single points, scaled to their own bulk volumes. The parted faces keep the boundary's repeat, with no larger reconstruction, and may keep part of the boundary. This sort missed its lab check, of clean boundaries in metals. The median of three of our higher-energy boundaries stood for a polycrystal. The energies were measured hot, and ours are at 0 K. Works of separation are unchecked."], "members": [{"member": "Mo", "r²SCAN": 0.26}, {"member": "Ta", "note": "The grains are distorted even in their middles (an atom's neighbours lie up to 0.20 Å from their places), so the two boundaries interact. ", "r²SCAN": 0.14}, {"member": "W", "r²SCAN": 0.32}]}]}